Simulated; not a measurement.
{"property": "core-level binding energies and their shifts (XPS)", "surface": "hydroxylated anatase TiO₂(001), with 4.7 terminal OH per nm²", "species": "What this step leaves on the surface.", "step": "First ligand exchange, on hydroxylated anatase TiO₂(001), with 4.7 terminal OH per nm²: GaMe₃ binds at O–H and loses Me as CH₄", "equation": "O–H* + GaMe₃ → O–GaMe₂* + CH₄", "notation": "A star marks what is bound to the surface. Me is methyl.", "molecules": ["GaMe₃, trimethylgallium (TMGa)", "CH₄, methane"], "structure_from": "r²SCAN+rVV10 in our DFT code relaxed it, after a search with a learned potential. In that functional the step's energy is -2.17 eV, where a negative one is downhill. That doesn't show that the step occurs, and the product may have lower forms.", "series": ["Core levels after a step on several surfaces: GaMe₃ binds at X–H and loses Me as CH₄, changing the surface", "Core levels after a step on hydroxylated anatase TiO₂(001), with 4.7 terminal OH per nm²: MMe₃ binds at O–H and loses Me as CH₄, changing the central atom M"], "slab": "The slab was cut from the bulk crystal, with 4 trilayers, of which the lowest 2 are held. Split water has opened every third row of its Ti–O–Ti bridges, at places that were sought with the learned potential PET-MAD and ranked in r²SCAN+rVV10. Its back has the same ending, which is held too. Here its cell has 78 O, 36 Ti, 17 H, Ga and 2 C in all, on 1.28 nm², which makes 0.78 of the added species per nm². The spacing of the opened rows is this cell's, and the slab leaves out the real clean face's reconstruction. One OH in six gives no hydrogen bond.", "definition": "A binding energy is the energy that takes one electron out of that atom's core shell, with the other electrons relaxed and the nuclei held, as in the main line of an X-ray photoelectron spectrum (XPS). It counts from the clean face's vacuum level, with the substrate's own lines held where they are on the clean face, as spectra are aligned in practice. A measured spectrum counts from the sample's Fermi level, and so lies several eV lower, so it's the distances between the lines here, the substrate's included, that compare with one. A shift is this line less the other, so that a positive one is a higher binding energy. Its initial-state part is the change in the depth of the shell's Kohn–Sham level without a hole, and its final-state part is the rest, which is negative where the hole is better screened. Satellites, multiplets and vibrations are left out.", "method": "Plane-wave PAW DFT in VASP 6.6.1, in r²SCAN, HSE06 and PBEsol, all on that one structure, with a cutoff of 450 eV, real-space projectors, Gaussian smearing of 0.05 eV, a shifted 2×2 mesh, and the Coulomb kernel cut off across the vacuum. The PAW files are O, Ti_sv, H, Ga_d and C. Each energy is the difference of two self-consistent total energies, with and without the hole (ΔSCF). The hole is spherical and has no spin, and the rest of the core is frozen. The runs have no spin. The electron leaves the slab. Our own classical correction turns the thin slab, with a hole in every cell, into a thick solid with one hole. It treats the hole as a charge in a layered dielectric (after Komsa and Pasquarello, Phys. Rev. Lett. 110, 095505, 2013), whose permittivity is the slab's own answer to a field in r²SCAN. With a hole the bands' fillings are held, with few or no empty bands, so VASP's warnings of too few bands and of their order are expected. The energy is minimised until a step gains under 3 meV, or for at most 16 steps (twice, if those still gain over 30), in PBEsol from the ground state's orbitals, and then in each other functional from the last one's. That aims at the state which grows out of the ground state, though where the hole pulls an empty level down, electrons can drift into it. HSE06 took one point of that mesh, plus r²SCAN's change from there to the whole mesh. Charges are Bader's, from critic2, and count the hole's own. They're only a rough guide to a shift, since a hole makes its atom's basin swell, and the border between two atoms of one element moves easily. So a species' gain of Bader electrons overstates what the hole draws from the slab, most of all where its atom is bonded to the surface. A bond here is a distance within about 0.4 Å of the sum of two covalent radii.", "scale": "The calculation gives only differences, so each functional is made to match one measured line of each element, which no shift depends on: Ga 2p3/2 at 1116.4 eV from the Fermi level in gallium (as given by the X-Ray Data Booklet), with HSE06 made to match r²SCAN on GaMe3 gas instead; C 1s at 290.84 eV in CH4 gas (as given by Wang and Chong, 2025); O 1s at 539.9 eV in H2O gas (as given by Ozaki et al., 2016); Ti 2p3/2 at 453.8 eV from the Fermi level in titanium (as given by the X-Ray Data Booklet), with HSE06 made to match r²SCAN on TiCl4 gas instead. ", "known_errors": "Our lab check was on OH, water and small molecules on oxides, half of them on TiO₂. r²SCAN missed 14 measured shifts between two lines of one element in one sample by 0.30 eV on average, or 11% of their mean size (HSE06 by 0.31 eV and PBEsol by 0.29 eV), and by 1.1 at most, and had the right sign in 14 of the 14 of 0.2 eV or more. It missed 4 distances between lines of unlike elements by 0.34 eV on average, or 0.16% (HSE06 by 0.26 eV and PBEsol by 0.53 eV), and by 0.5 at most. That met our own marks. It had no case like this one, with such a species on this sort of substrate, so these values' errors may be larger. The scale of Ga and Ti is set in a metallic crystal, and carries over to other materials less well. On such scales r²SCAN's binding energies of gases were off from measurements by -0.1 to +0.1 eV for Sn, -1.2 to -0.3 eV for Ti, -1.1 to -0.3 eV for Cr, +0.3 to +0.4 eV for Fe and +0.2 to +0.9 eV for Co (at most 0.3%), and no other element was tested. A distance between such a line and another element's has that error too, and shifts between like compounds should be surer. On the molecules by which we chose the PAW files, r²SCAN's shifts differed on average from those of all-electron PySCF, whose whole core relaxes, by 0.04 eV for Ga (2%; 4 molecules; 0.29 eV in the final-state part alone), 0.05 eV for C (1%; 10 molecules; 0.03 eV in the final-state part alone), 0.03 eV for O (2%; 8 molecules; 0.05 eV in the final-state part alone) and 0.09 eV for Ti (3%; 3 molecules; 0.10 eV in the final-state part alone). In tests on a few insulators and semiconductors, a line moved by 0.03 eV on average and 0.16 at most with the holes twice as far apart, at the same coverage (21 holes, in PBEsol); by 0.03 eV on average and 0.10 at most with a thicker slab (9 holes, in PBEsol); by 0.01 eV on average and 0.08 at most with a finer k-mesh (15 holes, in PBEsol); by 0.03 eV on average and 0.13 at most with a cutoff of 600 eV and exact projectors (9 holes, in r²SCAN). Between our thin slabs of one compound, the distance of the substrate's own lines from each other varies by up to about 0.4 eV (0.7 in SrTiO₃). No shift of a surface species from a free molecule was checked against measurements, and such a one also has the error of the face's vacuum level. The lines are for this coverage, and include the field of the species in the other cells. In three PBEsol tests outside metals, a quarter of the coverage moved a line by 0.14 to 0.37 eV, or 14 to 27% of the species' change to the vacuum level. A line also depends on its structure: bonds 0.02 Å shorter moved one molecule's Hf 4f by 0.22 eV.", "substrate": {"about": "Its own lines are of a hole on one atom near the clean slab's middle, which is only 5 Å under its outermost atoms, moved by their initial-state shifts to the mean of that element's atoms there.", "binding_energy_eV": {"Ti 2p3/2": {"r²SCAN": 463.5, "HSE06": 463.84, "PBEsol": 463.03}, "O 1s": {"r²SCAN": 535.65, "HSE06": 535.76, "PBEsol": 535.69}}, "standard_deviation_of_those_atoms'_levels_in_r²SCAN_eV": {"Ti": 0.06, "O": 0.12}, "electronic_permittivity_in_the_slab's_middle_in_r²SCAN": 5.6, "change_of_the_vacuum_level_from_the_clean_face's_in_r²SCAN_eV": -0.06}, "lines": [{"line": "Ga 2p3/2", "atom": "Ga1", "which_is": "Ga in C2H6Ga, bonded to 2 C, and to 2 O of the surface", "atoms_like_it_with_itself": 1, "bond_lengths_ang": {"C": [1.94, 1.95], "surface O": [1.97, 2.05]}, "height_over_the_clean_face's_outermost_heavy_atom_ang": 1.2, "binding_energy_eV": {"r²SCAN": 1122.25, "HSE06": 1122.31, "PBEsol": 1122.11}, "shifts": [{"from": "free GaMe3's Ga bonded to 3 C", "eV": {"r²SCAN": -0.91, "HSE06": -0.85, "PBEsol": -0.96}, "initial-state_part_in_r²SCAN_eV": 0.25, "final-state_part_in_r²SCAN_eV": -1.16}], "in_r²SCAN": {"bader_charge_without_and_with_the_hole_e": [1.47, 1.79], "species'_gain_of_bader_electrons_with_the_hole": 0.24, "correction_for_the_hole's_images_already_included_eV": 2.77}}, {"line": "C 1s", "atom": "C2", "which_is": "C in C2H6Ga, bonded to 3 H and Ga", "atoms_like_it_with_itself": 2, "bond_lengths_ang": {"H": [1.09, 1.09, 1.09], "Ga": [1.95]}, "height_over_the_clean_face's_outermost_heavy_atom_ang": 2.2, "binding_energy_eV": {"r²SCAN": 288.64, "HSE06": 288.67, "PBEsol": 288.72}, "shifts": [{"from": "free GaMe3's C bonded to 3 H and Ga", "eV": {"r²SCAN": -0.94, "HSE06": -0.93, "PBEsol": -0.96}, "initial-state_part_in_r²SCAN_eV": 0.2, "final-state_part_in_r²SCAN_eV": -1.14}], "in_r²SCAN": {"bader_charge_without_and_with_the_hole_e": [-0.42, -1.2], "species'_gain_of_bader_electrons_with_the_hole": 0.14, "correction_for_the_hole's_images_already_included_eV": 2.94}}, {"line": "O 1s", "atom": "O3", "which_is": "surface O bonded to H and Ti, and to Ga of the species", "atoms_like_it_with_itself": 1, "bond_lengths_ang": {"H": [1.01], "Ti": [1.86], "species Ga": [2.05]}, "hydrogen_bonds": ["donated to O, 1.53 Å from the H"], "height_over_the_clean_face's_outermost_heavy_atom_ang": -0.1, "binding_energy_eV": {"r²SCAN": 536.78, "HSE06": 536.83, "PBEsol": 536.76}, "shifts": [{"from": "the substrate's own line", "eV": {"r²SCAN": 1.13, "HSE06": 1.07, "PBEsol": 1.07}, "initial-state_part_in_r²SCAN_eV": 0.15, "final-state_part_in_r²SCAN_eV": 0.98}], "in_r²SCAN": {"bader_charge_without_and_with_the_hole_e": [-1.28, -0.81], "correction_for_the_hole's_images_already_included_eV": 2.52}}, {"line": "O 1s", "atom": "O4", "which_is": "surface O bonded to Ti, and to Ga of the species", "atoms_like_it_with_itself": 1, "bond_lengths_ang": {"Ti": [1.75], "species Ga": [1.97]}, "hydrogen_bonds": ["accepted from O, 1.57 Å from the H"], "height_over_the_clean_face's_outermost_heavy_atom_ang": -0.1, "binding_energy_eV": {"r²SCAN": 535.5, "HSE06": 535.51, "PBEsol": 535.61}, "shifts": [{"from": "the substrate's own line", "eV": {"r²SCAN": -0.15, "HSE06": -0.25, "PBEsol": -0.08}, "initial-state_part_in_r²SCAN_eV": -0.51, "final-state_part_in_r²SCAN_eV": 0.36}], "in_r²SCAN": {"bader_charge_without_and_with_the_hole_e": [-1.14, -0.72], "correction_for_the_hole's_images_already_included_eV": 2.49}}], "agreement_of_the_functionals": {"shifts_whose_sign_they_agree_on": 3, "shifts_whose_sign_they_disagree_on": 0, "other_shifts_within_0.1_eV_of_zero_in_one_or_more": 1, "their_mean_span": "0.09 eV, or 12% of the shifts' mean size"}, "clean_face's_top_atoms'_binding_energies_in_r²SCAN_eV": ["O bonded to H and Ti, 0.1 Å deep: 536.17", "O bonded to H and Ti, 0.1 Å deep: 536.97", "O bonded to 2 Ti, 0.9 Å deep: 535.73", "O bonded to 3 Ti, 1.9 Å deep: 535.79", "O bonded to 3 Ti, 3.5 Å deep: 535.63"], "structure": {"about": "In Å, with z along the outward normal. The atoms with lines are numbered, and the rest of the species and the slab's nearest atoms follow.", "cell_ang": [[11.325, 0.0, 0.0], [0.0, 11.325, 0.0], [0.0, 0.0, 24.0]], "atoms": ["Ga1 0.00 0.00 0.00", "C2 0.05 1.65 1.02", "O3 1.59 0.24 -1.27", "O4 -1.48 0.17 -1.30", "H 0.85 1.61 1.76", "H -0.90 1.80 1.55", "H 0.21 2.52 0.38", "C 0.11 -1.87 0.54", "H -0.75 -2.13 1.15", "H 0.13 -2.53 -0.32", "H 1.01 -2.03 1.13", "H 1.88 1.22 -1.27", "H -1.76 1.72 -1.27", "Ti -1.77 -0.86 -2.69", "Ti 1.98 -0.83 -2.75", "O 2.38 2.65 -1.41", "O -1.87 2.71 -1.31", "O -1.84 -2.56 -2.05", "O 2.06 -2.49 -2.13", "O 0.11 -0.82 -3.25", "O -3.67 -0.59 -3.16", "H 3.33 2.66 -1.17", "O 3.87 -0.46 -3.11", "H -4.64 0.14 -0.67", "O 0.10 -4.09 -3.25", "O -1.78 -0.38 -4.71", "O 2.00 -0.42 -4.69", "Ti 1.99 -4.16 -2.90", "Ti -1.79 -4.18 -2.86"]}, "run_times": ["the ground state of a slab in VASP, in PBEsol and then r²SCAN, with its answer to a field (134 atoms): 1,744 s on 16 vCPUs (AMD EPYC).", "the ground state of a slab in VASP, in PBEsol and then r²SCAN and then HSE06 (134 atoms): 4,046 s on 16 vCPUs (AMD EPYC).", "a core hole of a slab in VASP, in PBEsol and then r²SCAN, 4 runs (134 atoms): 586 to 920 s each on 16 vCPUs (AMD EPYC, Intel Xeon).", "a core hole of a slab in VASP, in PBEsol and then r²SCAN and then HSE06, 4 runs (134 atoms): 2,172 to 3,259 s each on 16 vCPUs (AMD EPYC, Intel Xeon)."]}